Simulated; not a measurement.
{"formula": "CuAuSe3S", "space_group": "P2_1/m", "property": "effective masses", "method": {"name": "r²SCAN without spin–orbit coupling or phonons, as the bare bands' conductivity masses, averaged over each edge's carriers at 300 K", "program": "The DFT code and BoltzTraP2 26.3.1"}, "notes": ["A carrier's mass is the harmonic mean over directions.", "The distance to the next band is the least at one k-point, among the states within 0.1 eV of the edge.", "Spin–orbit coupling on its heavy atoms can change the masses markedly.", "Coordinates of k are in the reciprocal axes of the conventional cell.", "The remaining notes are on the crystal's structure and ground state.", "r²SCAN puts Cu's and Ag's filled d levels too high, so such a compound's gap is typically 0.6 to 1.1 eV too narrow, and can close."], "caution": "Some of these results are doubtful; see the notes after them.", "structure": {"cell": {"a": 4.494, "b": 7.297, "c": 8.041, "beta": 94.96}, "sites": [["Cu", "2e", 0.4657, 0.25, 0.3482], ["Au", "2a", 0, 0, 0], ["Se", "2e", 0.6512, 0.25, 0.0718], ["Se", "4f", 0.1083, 0.5054, 0.3091], ["S", "2e", 0.5886, 0.25, 0.6279]], "relaxed_in": "r²SCAN", "starting_structure": "a calculated one from the Open Quantum Materials Database"}, "values": {"electron_mass_mₑ": 0.39, "electron_masses_by_direction_mₑ": {"at 5° from c": 0.17, "at 5° from the normal to the bc plane": 0.77, "along b": 2.1}, "electron_density_of_states_mass_mₑ": 0.79, "effective_density_of_conduction_states_at_300_K_per_cm3": 1.8e+19, "conduction_bottom_at": "Γ", "distance_to_the_next_conduction_band_eV": 0.78, "hole_mass_mₑ": 0.53, "hole_masses_by_direction_mₑ": {"along b": 0.38, "at 12° from the normal to the bc plane": 0.41, "at 12° from c": 1.8}, "hole_density_of_states_mass_mₑ": 0.72, "effective_density_of_valence_states_at_300_K_per_cm3": 1.5e+19, "valence_top_at": "zone-boundary point k = (0.5, 0, −0.5)", "distance_to_the_next_valence_band_eV": 0.23}, "ground_state": {"method": "r²SCAN", "program": "dft", "energy_above_hull_meV_per_atom": 39, "magnetic_order": "none"}, "notes_on_the_results": {"notes": ["The gap of these bands, 0.20 eV, is well under HSE06's with spin–orbit coupling, 0.62, so a light band's mass is probably too light."], "on_the_method": {"known_error": "These bands' gap is far from HSE06's, which our tests don't cover, and a light band's mass can then be off by a factor of two or more."}}, "run_times": {"this_property": ["r²SCAN single point with band energies, 6 runs (12 atoms, 90 k-points): from 12 s (bands at 60 k-points) to 25 s (bands at 256 k-points) on 16 vCPUs (AMD EPYC), summing to 1.7 min.", "r²SCAN single point with band energies (12 atoms, 90 k-points, bands at 1 k-point): 16 s on 4 vCPUs (AMD EPYC).", "BoltzTraP2, band interpolation and Boltzmann transport (12 atoms, 4 bands, 624 irreducible k-points): 30 s on 4 vCPUs (AMD EPYC).", "Together these used 30 vCPU-minutes."]}}